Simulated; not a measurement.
{"property": "adsorption energy", "adsorbate": "CO2", "adsorbate_name": "carbon dioxide", "adsorbate_formula": "CO2", "surface": "amorphous SiO₂ with 4.1 OH per nm²", "series": ["Adsorption of oxidants on amorphous SiO₂ with 4.1 OH per nm², changing the oxidant", "Adsorption of CO2 on hydroxylated amorphous oxides, changing the oxide", "Adsorption of CO2 on hydroxylated SiO₂, changing its form and face", "Adsorption of CO2 on the metals, nitrides and oxides that meet in selective deposition, changing the surface", "Adsorption of CO2 on amorphous SiO₂, changing how the surface is ended"], "definition": "The energy of the slab with one adsorbate, less those of the relaxed clean slab and the free adsorbate, so that a negative one means binding. It has no zero-point, thermal or spin–orbit term.", "method": "Plane-wave PAW DFT, with a dipole correction and Gaussian smearing of 0.01 eV, extrapolated to none. r²SCAN+rVV10 relaxed the slabs at a cutoff of 570 eV with the Γ point. rev-vdW-DF2, RPBE-D3, HSE06-D3 and ωB97M-V are self-consistent single points on those structures, at 510 eV (570 for ωB97M-V). D3 is the dftd3 library's, with zero damping for RPBE and Becke–Johnson damping for HSE06. The free adsorbate is in a box, at Γ. The DFT code's cutoffs are the middle of a smooth edge, and its single points have its search for lower electronic states. The slab's runs have no spin, and that with the adsorbate was tested for a magnetic state.", "slab": "The slab was cut from a glass that the learned potential PET-MAD-S 1.6 quenched from the melt, and that r²SCAN+rVV10 relaxed to zero stress. Its lower part is held, and the cut bonds there are capped with H or OH. That potential chose which silanols to condense, and annealed the top, and r²SCAN+rVV10 then chose among several forms. Its cell has 60 O, 29 Si and 12 H, and one adsorbate on one side, which is 0.69 per nm².", "search": "The learned potential PET-MAD with D3 proposed poses from 80 starts and 24 further moves, and a second search proposed other sites for a product. DFT took a few steps in 13 trials, and went on to relax 5. The search was for the whole molecule, and didn't look for its reactions, whose products may lie much lower. Starts were put in contact, so a barrier may lie between the gas and a structure here.", "known_errors": "Against 14 measured energies of small molecules on hydroxylated silica, r²SCAN+rVV10 failed our check. It missed them by 0.51 eV on average (95% of their mean), mostly binding too strongly, and changes between like cases by 0.30 eV (326%). The other methods' errors in the energies were 83% in rev-vdW-DF2, 78% in RPBE-D3, 101% in HSE06-D3 and 93% in ωB97M-V. All but one of those cases set a powder against the best site of a small patch of glass, which has deep hollows and strained Si. They leave out additions across a Si–O bond, by a rule made after the first results. On quartz, the one crystal, r²SCAN+rVV10's error was 5%. In 76 adsorptions of molecules on silicon and, less often, its oxide and nitride, mostly weak ones, the mean differences from our values corrected to CCSD(T) were 8% (0.05 eV) for r²SCAN+rVV10, 10% for rev-vdW-DF2, 12% for ωB97M-V, 15% for RPBE-D3 and 17% for HSE06-D3. In 70 random cases, two searches that were at least as thorough as this one differed by over 0.05 eV in five (by up to 1.2 eV, or about 50%), and in a sixth only one of them found a minimum with the molecule whole. So a lower structure is missed in a few per cent or more. In 25 cases, 1.3 to 2 times the area moved the energy by 0.02 eV on average (1%), and 0.19 at most. In 27 cases on nine crystalline faces, a slab half as thick again moved it by 0.01 eV on average (1%) and 0.08 at most, but on rutile TiO₂(110) the thickness moved it by up to 0.3 eV (12%). ", "notes": ["This is one patch of 1.5 nm² of one glass, whose sites differ from each other and from other patches'. It has strained small rings, and hollows about 5 Å deep.", "The energies here count from a higher, metastable form."], "adsorption_energy_eV": {"r²SCAN+rVV10": -0.4, "rev-vdW-DF2": -0.35, "RPBE-D3": -0.34, "HSE06-D3": -0.39, "ωB97M-V": -0.4}, "agreement": "The 5 functionals agree on the sign. They span 0.06 eV, or 15% of r²SCAN+rVV10's value.", "lower_product_from_another_start": {"about": "So in r²SCAN+rVV10 the whole adsorbate is at best metastable. The barrier to this wasn't calculated and may be high, and other products may lie lower.", "binding": "Its C is bonded to 1 O of the surface; 1 of its O is bonded to 1 Si of the surface. It has gone into one of the slab's bonds. Within the slab 1 Si–O bond opened.", "energy_from_the_same_zero_eV": {"r²SCAN+rVV10": -0.48, "rev-vdW-DF2": -0.33, "RPBE-D3": -0.11, "HSE06-D3": -0.5, "ωB97M-V": -0.5}}, "in_r²SCAN+rVV10": {"geometry": {"about": "A bond here is a distance within 0.4 Å of the sum of two covalent radii, or 0.3 Å with H.", "binding": "No atom of it is within bonding distance of the surface. It accepts 1 hydrogen bond.", "hydrogen_bonds_ang": [{"surface O–H···O": 1.94}], "height_of_its_lowest_O_over_the_outermost_O_ang": -0.75, "its_most_changed_bonds_free_and_adsorbed_ang": {"C–O": [[1.16, 1.164], [1.16, 1.156]]}, "largest_move_in_the_slab_but_for_H_ang": {"O": 0.04}, "shortest_distance_to_its_periodic_images_ang": 10.04}, "parts_of_the_energy_eV": {"straining_the_slab": 0.01, "straining_the_adsorbate": 0.0, "joining_the_two_in_those_shapes": -0.41}, "rVV10's_term_within_the_whole_eV": -0.15, "bader_charges_e": {"net_on_the_adsorbate's_atoms": 0.0, "at_its_closest_bonds_before_and_after": {"surface H (which had bonds to 1 O)": [0.62, 0.65], "adsorbate O (which had bonds to 1 C)": [-1.17, -1.21]}}, "dipole_of_the_free_adsorbate_debye": 0.0, "shift_of_the_vacuum_level_on_adsorption_eV": 0.02, "vibrations": {"about": "Harmonic and unscaled. The slab is fixed. Modes against the surface are rough, and those under 100 cm⁻¹ aren't listed.", "free_per_cm": [2416, 1361, 668, 668], "adsorbed_per_cm": [2419, 1367, 658, 644, 101], "change_of_zero_point_energy_on_adsorption_eV": 0.02}, "other_relaxed_structures": [{"binding": "No atom of it is within bonding distance of the surface, and it has no ordinary hydrogen bond.", "energy_from_the_same_zero_eV": -0.34}], "structure": {"about": "In Å, from the slab's nearest atom, with z along the outward normal.", "cell_ang": [[12.048, 0.0, 0.0], [-0.184, 12.041, 0.0], [0.0, 0.0, 28.0]], "adsorbate": ["O 1.41 -1.28 -0.38", "C 1.94 -2.31 -0.28", "O 2.49 -3.32 -0.18"], "nearest_atoms_of_the_slab": ["H 0.00 0.00 0.00", "O -0.54 -3.70 -0.06", "O -0.69 0.68 0.02", "O 3.22 -5.07 -2.56", "O 1.97 -0.06 -3.19", "H -0.54 -4.35 0.64", "O 2.20 -2.72 -3.57", "O -1.05 -2.81 -2.41", "Si 2.27 -4.36 -3.67", "O 5.02 -6.00 -0.88", "Si 3.82 -6.41 -1.86", "O -0.07 1.49 -2.46", "Si 1.56 -1.33 -4.15", "Si -0.59 1.96 -0.98", "Si 1.44 1.48 -3.07"]}}, "orbital_levels_from_the_vacuum_eV": {"about": "A thin slab's edges differ from a thick crystal's, and may be those of either face. An empty level within 1.2 eV of the vacuum is left out.", "r²SCAN+rVV10": {"clean_slab_over_the_whole_zone": {"highest_filled": -8.15, "lowest_empty": -1.94}, "free_adsorbate": {"highest_filled": -9.39}, "with_the_adsorbate_on_the_mesh": {"highest_filled": -8.19, "lowest_empty": -1.96, "shares_of_those_on_the_adsorbate": [0.0, 0.05]}}, "HSE06": {"clean_slab_over_the_whole_zone": {"highest_filled": -9.09, "lowest_empty": -1.75}, "free_adsorbate": {"highest_filled": -10.29}, "with_the_adsorbate_on_the_mesh": {"highest_filled": -9.13, "lowest_empty": -1.75, "shares_of_those_on_the_adsorbate": [0.0, 0.05]}}}, "runs_below": "They are those on the slab with its adsorbate, and any that ran out of memory. The references' had like inputs, and are left out with their warnings. The first steps were stopped after six on purpose, which the DFT code can call a failure.", "run_times": ["search for poses with the learned potential PET-MAD-S 1.6.0 and D3 (104 atoms): 1,101 s on 16 vCPUs (AMD EPYC).", "r²SCAN+rVV10 first steps from several poses in the DFT code, 4 runs (104 atoms): 209 to 380 s each on 8 vCPUs (AMD EPYC, Intel Xeon).", "r²SCAN+rVV10 relaxation, 5 runs (104 atoms): 121 to 219 s each on 8 vCPUs (AMD EPYC, Intel Xeon).", "relaxations with a learned potential, and not DFT (104 atoms): 41 s on one shared H100.", "r²SCAN+rVV10 forces at displaced structures, for vibrations, in the DFT code (104 atoms): 614 s on 8 vCPUs (AMD EPYC).", "r²SCAN+rVV10 single point, 3 runs (104 atoms): 90 to 148 s each on 8 vCPUs (AMD EPYC).", "rev-vdW-DF2 and RPBE single points, 2 runs (104 atoms): 33 to 37 s each on 8 vCPUs (AMD EPYC).", "HSE06 single point, 2 runs (104 atoms): 15 to 16 s each on one H200.", "ωB97M-V single point, 2 runs (104 atoms): 18 to 24 s each on one H200."]}